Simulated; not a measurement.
{"formula": "CrAl10", "space_group": "Fd-3m", "property": "plasma frequency and Fermi velocity", "method": {"name": "r²SCAN", "program": "The DFT code and BoltzTraP2 26.3.1", "known_error": "In our tests on 28 metals, its plasma frequencies missed the measured ones by 13% in the median and were mostly too high, most of all in the magnets Fe and FeSn, at 1.7 and 2.6 times the measured."}, "notes": ["BoltzTraP2 interpolated the bands from 1330 irreducible k-points. The sums over the Fermi surface are at 300 K, without spin–orbit coupling. The plasma frequency is Drude's, unscreened. All electrons are taken to have one mean free path λ, which isn't calculated. Correlations that make electrons heavier are left out.", "These are the figures of the magnetic order that is given, and can change much with that order.", "The remaining notes are on the crystal's structure and ground state.", "r²SCAN puts the magnetic metals Cr, Fe and Co too low in energy beside many of their compounds, so one that has been made can seem unstable, most of all where that element is among its competing phases.", "r²SCAN can give a metal moments that are too large, or that the real one lacks, and can choose the wrong order."], "values": {"plasma_frequency_eV": 2.73, "rms_fermi_velocity_1e5_m_per_s": 3.33, "resistivity_times_mean_free_path_1e-16_ohm_m2": 24.6, "spin_polarisation_of_current_percent": -4}, "structure": {"origin_choice": 2, "cell": {"a": 14.267}, "sites": [["Cr", "16c", 0, 0, 0], ["Al", "16d", 0.5, 0.5, 0.5], ["Al", "48f", 0.263, 0.125, 0.125], ["Al", "96g", 0.0594, 0.0594, 0.8239]], "relaxed_in": "r²SCAN", "starting_structure": "a guess, made by putting other elements into another crystal's structure, and relaxing or resizing it with learned potentials"}, "ground_state": {"method": "r²SCAN", "program": "dft", "energy_above_hull_meV_per_atom": 51, "magnetic_order": "ferromagnetic"}, "notes_on_the_results": {"notes": ["The mean plasma frequency is 1.89 eV for the majority spin and 1.97 eV for the minority spin, which add in squares. In these sums the two spins have 0.26 and 0.17 states per eV and atom, with root-mean-square velocities of 2.95 and 3.85 × 10⁵ m/s. With one relaxation time, the current's spin polarisation is 4%, in favour of the minority spin."]}, "run_times": {"this_property": ["r²SCAN single point with band energies, 17 runs (44 atoms, 128 k-points, spin-polarised): from 30 s (bands at 20 k-points) to 2.5 min (bands at 320 k-points) on 16 vCPUs (AMD EPYC), summing to 29 min.", "BoltzTraP2, band interpolation and Boltzmann transport, 7 runs (44 atoms): from 4 s (22 bands, 35 irreducible k-points) to 57 s (22 bands, 1,330 irreducible k-points) on 4 vCPUs (AMD EPYC), summing to 1.7 min.", "Together these used 8.0 vCPU-hours."]}}